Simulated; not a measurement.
{"formula": "Sn5TeSe4", "space_group": "C2/m", "property": "Seebeck coefficient against doping and temperature", "of": {"carriers": "holes"}, "method": {"name": "Boltzmann equation at a constant relaxation time, on r²SCAN's bands with spin–orbit coupling and without rVV10", "program": "The DFT code and BoltzTraP2 26.3.1", "known_error": "In our tests on 18 doped crystals with gaps under 1 eV in r²SCAN, it missed 76 measured coefficients by 24 μV/K in the median, and nine in ten by under 100. Our checks add no k-points between the lines that a note describes, so a value can occasionally be off by several times what they show, above all where many bands cross near an edge, as in a supercell."}, "notes": ["Each mass is that of one parabolic band with as many holes and the same conductivity or Seebeck coefficient. Those are of the holes alone, and count the undoped crystal's own among them.", "The values without an axis are for grains of all orientations side by side. In so low a symmetry the axes are the conductivity's principal ones, which are found anew at each doping and temperature.", "While one sign of carrier conducts, the coefficient depends on how the relaxation time changes with energy, and not on its length. The second set of values has scattering in proportion to the density of states, which in doped crystals missed measurements by more, nearly always falling short, and sometimes had the wrong sign.", "Doping only moves the Fermi level in the static crystal's bands, which is crude at 10²¹ per cm³. Phonon drag and polarons are left out, and whether the crystal can be so doped or so heated isn't calculated.", "The remaining notes are on the crystal's structure and ground state.", "The ground state's two gaps alone don't show whether spin–orbit coupling has inverted the bands."], "caution": "Some of these results are doubtful; see the notes after them.", "values": {"net_doping_per_cm3": [1e+18, 1e+19, 1e+20, 1e+21], "seebeck_coefficient_microvolt_per_K": {"300 K": [135, 227, 73, 43], "600 K": [-15, 87, 145, 72], "900 K": [4, 34, 167, 95]}, "seebeck_coefficient_with_scattering_by_density_of_states_microvolt_per_K": {"300 K": [215, 189, 41, 21], "600 K": [82, 131, 80, 19], "900 K": [64, 76, 96, 24]}, "seebeck_coefficient_by_axis_microvolt_per_K": {"best conducting": {"300 K": [120, 228, 74, 44], "600 K": [-18, 84, 146, 73], "900 K": [6, 36, 168, 95]}, "second": {"300 K": [159, 225, 73, null], "600 K": [-5, 96, 145, 69], "900 K": [9, 39, 166, 91]}, "third": {"300 K": [null, null, 73, 45], "600 K": [-23, 80, 145, 76], "900 K": [-4, 26, 166, 97]}}, "conductivity_over_relaxation_time_1e18_per_ohm_m_s": {"300 K": [0.37, 1.9, 18, 140], "600 K": [3.7, 4.0, 17, 130], "900 K": [10, 10, 18, 130]}, "conductivity_over_relaxation_time_by_axis_1e18_per_ohm_m_s": {"best conducting": {"300 K": [0.39, 1.9, 18, 140], "600 K": [3.8, 4.1, 18, 140], "900 K": [10, 11, 19, 130]}, "second": {"300 K": [0.37, 1.9, 18, 140], "600 K": [3.6, 4.0, 18, 130], "900 K": [10, 10, 19, 130]}, "third": {"300 K": [null, null, 17, 140], "600 K": [3.6, 3.9, 17, 130], "900 K": [10, 10, 18, 120]}}, "undoped_seebeck_coefficient_microvolt_per_K": {"300 K": -80, "600 K": -28, "900 K": 0}, "undoped_seebeck_coefficient_with_scattering_by_density_of_states_microvolt_per_K": {"300 K": 80, "600 K": 75, "900 K": 62}, "undoped_seebeck_coefficient_by_axis_microvolt_per_K": {"best conducting": {"300 K": -99, "600 K": -30, "900 K": 3}, "second": {"300 K": null, "600 K": -18, "900 K": 5}, "third": {"300 K": -51, "600 K": -35, "900 K": -8}}, "undoped_conductivity_over_relaxation_time_1e18_per_ohm_m_s": {"300 K": 0.34, "600 K": 3.7, "900 K": 10}, "undoped_conductivity_over_relaxation_time_by_axis_1e18_per_ohm_m_s": {"best conducting": {"300 K": 0.36, "600 K": 3.8, "900 K": 10}, "second": {"300 K": 0.33, "600 K": 3.6, "900 K": 10}, "third": {"300 K": 0.32, "600 K": 3.6, "900 K": 10}}, "undoped_carriers_of_each_sign_per_cm3": {"300 K": 7.9e+17, "600 K": 1e+19, "900 K": 3.3e+19}, "fermi_level_below_the_valence_band_top_eV": {"300 K": [-0.05, 0.01, 0.13, 0.41], "600 K": [-0.05, -0.03, 0.11, 0.4], "900 K": [-0.04, -0.03, 0.07, 0.38]}, "conductivity_mass_in_electron_masses": {"300 K": [0.15, 0.15, 0.16, 0.2], "600 K": [0.16, 0.16, 0.17, 0.21], "900 K": [0.17, 0.17, 0.18, 0.23]}, "seebeck_mass_in_electron_masses": {"300 K": [0.59, 0.59, 0.55, 1.4], "600 K": [0.6, 0.61, 0.65, 1.2], "900 K": [0.73, 0.73, 0.79, 1.1]}, "highest_power_factor_over_relaxation_time_1e10_W_per_m_K2_s": {"300 K": 29, "600 K": 75, "900 K": 120}, "doping_at_that_power_factor_per_cm3": {"300 K": 8e+20, "600 K": 7e+20, "900 K": 7e+20}, "seebeck_coefficient_at_that_power_factor_microvolt_per_K": {"300 K": 51, "600 K": 86, "900 K": 115}, "with_a_coefficient_of_at_least_100_microvolt_per_K": {"highest_power_factor_over_relaxation_time_1e10_W_per_m_K2_s": {"300 K": 12, "600 K": 67}, "doping_at_that_power_factor_per_cm3": {"300 K": 3e+19, "600 K": 4e+20}, "seebeck_coefficient_at_that_power_factor_microvolt_per_K": {"300 K": 147, "600 K": 100}}, "gap_of_these_bands_eV": 0.15}, "structure": {"cell": {"a": 14.183, "b": 4.281, "c": 10.487, "beta": 119.41}, "sites": [["Sn", "2a", 0, 0, 0], ["Sn", "4i", 0.2036, 0, 0.8088], ["Sn", "4i", 0.3947, 0, 0.6088], ["Te", "2c", 0, 0, 0.5], ["Se", "4i", 0.2032, 0, 0.2926], ["Se", "4i", 0.4067, 0, 0.1067]], "relaxed_in": "r²SCAN+rVV10", "starting_structure": "a calculated one from the Alexandria database"}, "ground_state": {"method": "r²SCAN+rVV10", "program": "dft", "energy_above_hull_meV_per_atom": 40, "magnetic_order": "none"}, "notes_on_the_results": {"notes": ["The undoped crystal's own electrons and holes change the coefficient by 10 μV/K or more up to 10¹⁸ per cm³ at 300 K, up to 10¹⁹ at 600 K and up to 10²⁰ at 900 K, and the second set's often at heavier doping and lower temperature too. Those values, of which some even have their sign reversed, hang on the gap, and on giving electrons and holes the same relaxation time. r²SCAN usually makes a gap too narrow. HSE06 gives these bands a gap of 0.14 eV.", "The bands have a gap of 0.15 eV, against a gap or overlap of under 0.05 eV without spin–orbit coupling.", "Within 0.3 eV of their top, the valence bands have maxima at a point near k = (0.01, 0.03, 0.49) (one valley), at a point near k = (0.93, 0.01, −0.52) (one valley, 0.01 eV lower) and at a point near k = (0.58, 0.48, −0.51) (2 valleys, 0.03 eV lower). Here k is in the reciprocal axes of the conventional cell. Valleys with a barrier of under 15 meV between them count as one. Where two bands cross, the interpolation can make the crossing look like a valley.", "The sums count the calculated bands' states within 1.2 eV of the band edges, with BoltzTraP2's limit on the Fermi function's argument (fd._FD_XMAX) set to 60. For the second set, our script finds the mean squared velocity at each energy in bins of 0.005 meV, on up to eight randomly shifted k-meshes.", "BoltzTraP2 interpolated the bands from 3,171 k-points that symmetry leaves distinct, and misses further points near the edges by about 1 meV. The crystal's lattice planes lie up to 9.1 Å apart, so each k-point near a band edge was put on a line of 12 across the zone, at right angles to those planes. As a check, the sums were repeated with lines of half as many, and with a Fourier series that is smoother from one line to the next, and on a coarser mesh of the interpolated bands, each time with other random shifts. That changes the given tables of Seebeck coefficients and conductivities by 5% or less, with a coefficient's size taken as at least 86 μV/K and at most 500. Any that it changes by over 5%, or doesn't give, is null, as is an axis's coefficient wherever its conductivity is. So is any mass or power factor that rests on one, or itself changes by over 10%, or whose best doping isn't settled.", "If the real crystal has a gap, even HSE06 may leave it too narrow or closed, since the structure was relaxed without one, which can move the bonds that set it.", "The undoped values hang on the gap, and the coefficient above all on the assumption that electrons and holes have the same relaxation time. At 300 and 600 K the two sets disagree even in its sign, so the bands alone don't settle it.", "The highest power factor is sought among the dopings of 10¹⁷ to 10²¹ per cm³ that give the coefficient the carriers' own sign, and leave the Fermi level within 0.5 eV of the gap. At 300 and 600 K its coefficient is under 100 μV/K in size, so the carriers' own conduction of heat would leave a poor thermoelectric.", "The remaining notes are on the crystal's structure and ground state.", "The ground state's bands, in r²SCAN+rVV10, touch or overlap only slightly, and that functional can close a real gap."]}, "run_times": {"this_property": ["r²SCAN single point, 2 runs (10 atoms): 11 s (36 k-points) and 22 s (144 k-points) on 4 vCPUs (Intel Xeon).", "r²SCAN single point with band energies, 3 runs (10 atoms, 108 k-points): from 9 s (bands at 64 k-points) to 13 s (bands at 141 k-points) on 16 vCPUs, summing to 32 s.", "r²SCAN single point with band energies (10 atoms, 108 k-points, bands at 12 k-points): 20 s on 4 vCPUs (Intel Xeon).", "r²SCAN+SOC single point with band energies, 6 runs (10 atoms, 81 k-points): from 23 s (bands at 43 k-points) to 81 s (bands at 242 k-points) on 16 vCPUs, summing to 4.7 min.", "r²SCAN+SOC single point with band energies, 10 runs (10 atoms, 81 k-points): from 57 s (bands at 239 k-points) to 5.6 min (bands at 238 k-points) on 16 vCPUs (Intel Xeon), summing to 22 min.", "BoltzTraP2, band interpolation and Boltzmann transport, 3 runs (10 atoms, 9 bands): from 2.3 min (2,391 irreducible k-points) to 3.1 min (3,171 irreducible k-points) on 16 vCPUs (AMD EPYC), summing to 8.2 min.", "BoltzTraP2, band interpolation and Boltzmann transport (10 atoms, 9 bands, 3,171 irreducible k-points): 96 s on 4 vCPUs (AMD EPYC).", "BoltzTraP2, band interpolation and search for valleys (10 atoms, 9 bands, 788 irreducible k-points): 21 s on 4 vCPUs (Intel Xeon).", "Together these used 9.8 vCPU-hours."]}}